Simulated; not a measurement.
{"formula": "CaSb3O4Br3", "space_group": "I4mm", "property": "band gap", "method": {"name": "HSE06, without phonons or spin–orbit coupling, but for the values that name the coupling", "program": "dft", "known_error": "In our tests on 31 oxides and halides of Zn, Cd, Ga, In, Ge, Sn or Sb, HSE06's gap was nearly always narrower than the measured one, by 0.55 eV on average."}, "notes": ["The change that spin–orbit coupling makes to the gap is from HSE06 made self-consistent with it.", "Coordinates of k are in the reciprocal axes of the conventional cell."], "structure": {"cell": {"a": 3.795, "c": 29.187}, "sites": [["Ca", "2a", 0, 0, 0], ["Sb", "2a", 0, 0, 0.2756], ["Sb", "2a", 0, 0, 0.4215], ["Sb", "2a", 0, 0, 0.6926], ["O", "4b", 0, 0.5, 0.2354], ["O", "4b", 0, 0.5, 0.4524], ["Br", "2a", 0, 0, 0.1419], ["Br", "2a", 0, 0, 0.5505], ["Br", "2a", 0, 0, 0.8313]], "relaxed_in": "r²SCAN+rVV10", "starting_structure": "a calculated one, made by putting other elements into a structure from the Materials Project or the Crystallography Open Database and relaxing it with the learned potential PET-OMat"}, "values": {"band_gap_eV": 1.69, "gap_type": "indirect", "valence_top_at": "zone-boundary point k = (0.5, 0, 0.5)", "conduction_bottom_at": "zone-boundary point k = (0, 0, 1)", "least_direct_gap_eV": 1.92, "least_direct_gap_at": "Γ", "band_gap_with_spin_orbit_eV": 1.66, "least_direct_gap_with_spin_orbit_eV": 1.86}, "ground_state": {"method": "r²SCAN+rVV10", "program": "dft", "energy_above_hull_meV_per_atom": 36, "band_gap_eV": 1.15, "band_gap_with_spin_orbit_eV": 1.13, "magnetic_order": "none"}, "run_times": {"this_property": ["HSE06 single point with band energies, 2 runs (11 atoms): 15 s (25 k-points, bands at 2 k-points) and 47 s (81 k-points, bands at 6 k-points) on 16 vCPUs (Intel Xeon).", "HSE06+SOC single point with band energies (11 atoms, 25 k-points, bands at 2 k-points): 2.1 min on 16 vCPUs (Intel Xeon).", "Together these used 51 vCPU-minutes."]}}